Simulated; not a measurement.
{"formula": "Sc3Ag2Au", "space_group": "P4/mmm", "property": "Bader charges", "method": {"name": "r²SCAN, with Bader's analysis of the density", "program": "our DFT code", "known_error": "In our tests on over 100 crystals, our DFT code's and VASP's mean charges of an element differed by 0.01 e in the median, and by about 0.3 e at most, in perchlorates, where our DFT code's match a calculation with all the electrons."}, "notes": ["Sites are numbered by element in the order of the structure's list, and are given only where an element's atoms differ by 0.05 e or more.", "A Bader charge is not an oxidation state: in a salt it's usually smaller, and in an alloy it also counts how the atoms share the space.", "Our own script averages the atoms' charges, and gives any maximum of the density on a bond between two like atoms of a non-metal or metalloid to those atoms.", "Electrons between the atoms, as in an electride, count as an atom's unless the density has a maximum there.", "The values leave out spin–orbit coupling."], "values": {"mean_charges_e": {"Sc": 1.59, "Ag": -1.49, "Au": -1.79}, "charges_of_unlike_sites_e": {"Sc1": 1.55, "Sc2": 1.6}, "mean_basin_volumes_Å3": {"Sc": 11.7, "Ag": 27.3, "Au": 28.6}}, "structure": {"cell": {"a": 3.409, "c": 10.181}, "sites": [["Sc", "1a", 0, 0, 0], ["Sc", "2g", 0, 0, 0.3372], ["Ag", "2h", 0.5, 0.5, 0.1674], ["Au", "1d", 0.5, 0.5, 0.5]], "relaxed_in": "r²SCAN", "starting_structure": "a calculated one from the Alexandria database"}, "ground_state": {"method": "r²SCAN", "program": "our DFT code", "energy_above_hull_meV_per_atom": 34, "magnetic_order": "none"}, "run_times": {"this_property": ["Our DFT code, r²SCAN single point with Bader charges (6 atoms, 726 k-points): 15 s on 4 vCPUs (AMD EPYC)."]}}